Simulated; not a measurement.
{"formula": "SiC", "space_group": "R3m", "property": "second-order optical susceptibility", "method": {"name": "r²SCAN perturbation theory to third order, for the electrons at low frequency with the ions held", "program": "Our DFT code, with our own scripts for the figures over directions", "known_error": "In our tests on 17 crystals with gaps over 1.5 eV in r²SCAN, a main entry was typically 15% from the one measured with infrared light and at worst 3 times it, in NaNO₂, and small entries were far rougher."}, "notes": ["The response has local fields but no excitons, and keeps r²SCAN's own gap, which is about 2.8 eV on its k-mesh, though a mesh can miss the band edges.", "d is half of χ⁽²⁾, in Voigt's notation with x along a and z along c. Symmetry, and Kleinman's at low frequency, gives the entries that aren't listed, and all change sign in the inverted crystal.", "A powder's d is Kurtz and Perry's root mean square over orientations, which ignores phase matching. The largest d is a size, without its sign.", "The remaining notes are on the crystal's structure and ground state.", "The gap in r²SCAN is typically 20 to 30% too narrow, by our tests."], "caution": "The crystal's structure or ground state is in some doubt; see the notes after the results.", "values": {"powder_d_pm_per_V": 6.04, "largest_d_with_pump_and_harmonic_polarised_alike_pm_per_V": 9.82, "light_polarised_for_that_d": "along c", "d_pm_per_V": {"d33": 9.82, "d31": -5.75, "d22": 1.61}, "refractive_indices_for_light_polarised": {"across c": 2.557, "along c": 2.6}, "miller_ratio_pm_per_V": 0.034}, "measured": ["Measured: refractive index 2.65 (15R, in the basal plane).", "Measured: refractive index 2.69 (15R, at 589.5 nm, along c, 300 K).", "Measured: refractive index 2.672 (15R, at 671 nm, along c).", "Measured: refractive index 2.6503 (15R, at 589 nm, in the basal plane, prism minimum deflection)."], "structure": {"cell": {"a": 3.078, "c": 37.774}, "sites": [["Si", "3a", 0, 0, 0], ["Si", "3a", 0, 0, 0.1334], ["Si", "3a", 0, 0, 0.2668], ["Si", "3a", 0, 0, 0.5334], ["Si", "3a", 0, 0, 0.7334], ["C", "3a", 0, 0, 0.05], ["C", "3a", 0, 0, 0.1834], ["C", "3a", 0, 0, 0.3167], ["C", "3a", 0, 0, 0.5835], ["C", "3a", 0, 0, 0.7835]], "relaxed_in": "r²SCAN", "starting_structure": "a calculated one from the Materials Project"}, "ground_state": {"method": "r²SCAN", "program": "our DFT code", "energy_above_hull_meV_per_atom": 0, "magnetic_order": "none"}, "notes_on_the_results": {"notes": ["Miller's ratio is the powder's d over the cube of the mean linear susceptibility. The run bounds its own numerical error at 0.15 pm/V in an entry of d.", "The remaining notes are on the crystal's structure and ground state.", "Another structure of this formula is level with the crystal within the error of its estimate. The estimate rests on a stored DFT result in VASP's r²SCAN, shifted by a fit to the scale of our DFT code's r²SCAN. Only the shift depends on a structure that a learned potential relaxed."]}, "run_times": {"this_property": ["Our DFT code, r²SCAN DFPT Raman tensors and χ⁽²⁾ with their ground state (10 atoms, 25 k-points, 1,232-point k-mesh for the field's response in a reduced basis): 27 min on 16 vCPUs (Intel Xeon)."]}}